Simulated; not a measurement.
{"formula": "Na2Pb(SeO4)2", "space_group": "R-3m", "property": "effective masses", "method": {"name": "r²SCAN without spin–orbit coupling or phonons, as the bare bands' conductivity masses, averaged over each edge's carriers at 300 K", "program": "The DFT code and BoltzTraP2 26.3.1", "known_error": "Without spin–orbit coupling, masses in compounds of Tl, Pb, Bi, Po or At can be far off, and in our tests on two lead chalcogenides were about four times the measured ones or more."}, "notes": ["A carrier's mass is the harmonic mean over directions.", "The distance to the next band is the least at one k-point, among the states within 0.1 eV of the edge.", "Spin–orbit coupling on its heavy atoms can change the masses markedly.", "Coordinates of k are in the reciprocal axes of the conventional cell.", "The remaining notes are on the crystal's structure and ground state.", "The gap in r²SCAN is typically 20 to 30% too narrow, by our tests.", "With spin–orbit coupling a gap in r²SCAN is usually too narrow, so it needn't be nearer the real one than the gap without."], "structure": {"cell": {"a": 5.579, "c": 19.762}, "sites": [["Na", "6c", 0, 0, 0.1986], ["Pb", "3a", 0, 0, 0], ["Se", "6c", 0, 0, 0.4054], ["O", "6c", 0, 0, 0.3223], ["O", "18h", 0.1609, 0.8391, 0.5667]], "relaxed_in": "r²SCAN", "starting_structure": "a calculated one, made by putting other elements into a structure from the Materials Project or the Crystallography Open Database and relaxing it with the learned potential PET-OMat"}, "values": {"electron_mass_mₑ": 0.62, "electron_masses_by_direction_mₑ": {"in the ab plane": 0.46, "along c": 2.0}, "electron_density_of_states_mass_mₑ": 0.7, "effective_density_of_conduction_states_at_300_K_per_cm3": 1.5e+19, "conduction_bottom_at": "zone-boundary point k = (0, 0, 1.5)", "distance_to_the_next_conduction_band_eV": 0.52, "hole_mass_mₑ": 2.3, "hole_masses_by_direction_mₑ": {"in the ab plane": 2.2, "along c": 2.4}, "hole_density_of_states_mass_mₑ": 9.1, "effective_density_of_valence_states_at_300_K_per_cm3": 6.9e+20, "valence_top_at": "near k = (0.17, 0.42, 1)", "distance_to_the_next_valence_band_eV": 0.66}, "ground_state": {"method": "r²SCAN", "program": "dft", "energy_above_hull_meV_per_atom": 22, "magnetic_order": "none"}, "run_times": {"this_property": ["r²SCAN single point with band energies, 2 runs (13 atoms, 4×4×4 k-mesh): 9 s (bands at 1 k-point) and 26 s (bands at 40 k-points) on 4 vCPUs (Intel Xeon).", "r²SCAN single point with band energies, 4 runs (13 atoms, 4×4×4 k-mesh): from 7 s (bands at 320 k-points) to 15 s (bands at 256 k-points) on 16 vCPUs, summing to 39 s.", "BoltzTraP2, band interpolation and Boltzmann transport (13 atoms, 3 bands, 501 irreducible k-points): 4 s on 4 vCPUs (AMD EPYC).", "Together these used 13 vCPU-minutes."]}}